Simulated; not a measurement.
{"formula": "MnPd5Cu6", "space_group": "Immm", "property": "magnetic ground state among collinear orders", "method": {"name": "r²SCAN", "program": "dft", "known_error": "On metals of V to Ni other than oxides and halides in our tests, it told rightly whether a magnet has a net moment or is an antiferromagnet in 82 of 96, made strong magnets' net moments 14% too large on average, and gave moments to 13 of 22 that have no magnetic order. Its competing phases and elements may have used any of our builds. Put on one zero, their energies agreed within 0.13 meV per atom in nine of ten, but about one magnetic run in fifty ended in another state."}, "notes": ["The moments are spins alone, and a site's is that within a sphere whose radius is about 0.4 of its atom's shortest bond.", "A label such as Pd3 counts that element's sites, in the structure's order.", "Plain r²SCAN's moments in the antiferromagnetic metals that we tested were about right where the measured ones are large, but 1 to 2 μB too high where those are about 2 μB or less. Plain r²SCAN also gives moments, small or large, to many metals that have no magnetic order."], "caution": "Some of these results are doubtful; see the notes after them.", "values": {"magnetic_order": "antiferromagnetic", "kind_of_order_is_decided_in_this_method": true, "net_moment_μB_per_formula_unit": 0.0, "site_moments_μB": {"Mn": [4.12, -4.12], "Pd3": [0.1, -0.1], "Cu1": [0.04, -0.04]}, "list_of_orders": [{"order": "the ground state's order (spins opposed in none of the Mn–Mn pairs at 3.95 Å, none at 6.82 Å and all at 7.11 Å)", "energy_meV_per_magnetic_atom": -10.8}, {"order": "spins opposed in none of the Mn–Mn pairs at 3.95 Å, all at 6.82 Å and half at 7.11 Å", "energy_meV_per_magnetic_atom": -4.9}, {"order": "spins opposed in all of the Mn–Mn pairs at 3.95 Å, none at 6.82 Å and half at 7.11 Å", "energy_meV_per_magnetic_atom": -3.8}, {"order": "spins opposed in all of the Mn–Mn pairs at 3.95 Å, all at 6.82 Å and half at 7.11 Å", "energy_meV_per_magnetic_atom": -1.4}, {"order": "parallel spins", "energy_meV_per_magnetic_atom": 0}]}, "structure": {"cell": {"a": 3.945, "b": 6.823, "c": 11.833}, "sites": [["Mn", "2a", 0, 0, 0], ["Pd", "2d", 0.5, 0, 0.5], ["Pd", "4i", 0, 0, 0.3305], ["Pd", "4j", 0.5, 0, 0.1591], ["Cu", "4h", 0, 0.2423, 0.5], ["Cu", "8l", 0, 0.2537, 0.1677]], "relaxed_in": "r²SCAN", "starting_structure": "a calculated one from the Alexandria database"}, "ground_state": {"method": "r²SCAN", "program": "dft", "energy_above_hull_meV_per_atom": 44}, "notes_on_the_results": {"notes": ["By their coarse meshes of k-points, the list's energies can be several meV off.", "Spins are parallel out to 6.82 Å, and opposed in all of the Mn–Mn pairs at 7.11 Å and in none at 7.88 Å. The spins form alternating (001) layers, 5.9 Å apart.", "This is the lowest state found from five collinear starts. The list's distances and energies, per Mn, are from rougher runs with fewer k-points, on the structure relaxed from parallel spins. With the full k-points, and relaxed only where that promised a gain, this state lies 9.2 meV per Mn below parallel spins. Relaxing this order promised next to no gain, so its structure is the one to which the parallel start relaxed."]}}